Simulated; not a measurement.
{"formula": "YCo2", "space_group": "Fd-3m", "property": "surface energy and work function", "of": {"face": "(1 0 0)", "termination": "half a plane of Co, with Y at 0.90 Å beneath it as cut"}, "method": {"name": "r²SCAN on a slab", "program": "dft", "known_error": "In our r²SCAN tests on four faces of Fe and Ni, work functions were 0.25 to 1.0 eV too low, and Fe's mean surface energy matched measurement; other magnets' are untested."}, "notes": ["The slab was started in the crystal's magnetic order, and no other was tried at the face.", "The surface stress is rough: in our test on one face of a metal, it went from 0.8 to 1.9 N/m with the mesh and the thickness.", "The moments are sizes, for each element's outermost atoms, however deep those lie. Each is within a sphere whose radius is about 0.4 of its atom's shortest bond, so a change in that bond at the face changes the value by that alone.", "The cut leaves half of one plane on each side, and a face that ends in a whole plane can have very different values.", "The cut breaks 38.9 Y–Co (2.97 Å), 15.5 Co–Co (2.54 Å) and 7.8 Y–Y (3.11 Å) bonds per nm², for the two new faces together.", "The slab is bare and stoichiometric. A learned potential (PET-OMat) chose its cut and starting positions, from which r²SCAN relaxed it. A reconstruction may have been missed, and no other thickness was tried.", "The remaining notes are on the crystal's structure and ground state.", "r²SCAN puts the magnetic metals Cr, Fe and Co too low in energy beside many of their compounds, so one that has been made can seem unstable, most of all where that element is among its competing phases.", "r²SCAN can give a metal moments that are too large, or that the real one lacks, and can choose the wrong order."], "structure": {"origin_choice": 2, "cell": {"a": 7.174}, "sites": [["Y", "8a", 0.125, 0.125, 0.125], ["Co", "16d", 0.5, 0.5, 0.5]], "relaxed_in": "r²SCAN", "starting_structure": "a measured one from the Crystallography Open Database", "slab": {"atoms": 36, "thickness_A": 10.8, "surface_cell": {"a": 5.07, "b": 10.15, "gamma": 90.0}}}, "values": {"surface_energy_J_per_m2": 1.54, "work_function_eV": 3.17, "tensile_surface_stress_averaged_over_directions_N_per_m": 3.2, "outer_atoms_move_out_from_slab_middle_A": {"Co": -0.26}, "moment_within_spheres_of_topmost_atoms_μB": {"Co": 1.78, "Y": 0.3}, "their_moment_within_spheres_in_the_crystal_μB": {"Co": 1.47, "Y": 0.33}}, "ground_state": {"method": "r²SCAN", "program": "dft", "energy_above_hull_meV_per_atom": 51, "magnetic_order": "ferromagnetic"}, "notes_on_the_results": {"notes": ["Another cut of this face gives 1.67 J/m², as the mean of its two sides.", "Another cut of this face gives 1.55 J/m²."]}, "run_times": {"this_property": ["The learned potential PET-OMat, first guess at the structure, which DFT may not use (6 atoms): 10 s on 4 vCPUs (AMD EPYC).", "The learned potential PET-OMat, screening and relaxations of candidate slabs, 3 runs (at most 96 atoms): from 30 s (1 face) to 2.9 min (7 faces) on 16 vCPUs (Intel Xeon), summing to 4.5 min.", "r²SCAN relaxation in a fixed cell, 8 runs (spin-polarised, cell with vacuum): from 30 s (18 atoms, 64 k-points, 5 steps) to 7.6 min (60 atoms, 24 k-points, 6 steps) on 16 vCPUs (AMD EPYC), summing to 24 min.", "r²SCAN single point, 12 runs (spin-polarised): from 33 s (18 atoms, 121 k-points, cell with vacuum) to 7.3 min (60 atoms, 44 k-points, cell with vacuum) on 16 vCPUs (AMD EPYC), summing to 29 min.", "r²SCAN single point, 3 runs (6 atoms, spin-polarised): from 76 s (1,936 k-points) to 2.9 min (2,288 k-points) on 4 vCPUs (AMD EPYC), summing to 5.7 min.", "Together these used 16 vCPU-hours.", "These runs were for 8 cuts of its faces together."]}}